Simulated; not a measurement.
{"formula": "K3AcNp2S6", "space_group": "C2/m", "property": "magnetic ground state among collinear orders", "method": {"name": "r²SCAN+rVV10", "program": "dft", "known_error": "On compounds of Ce, Yb and the actinides in our tests, it told rightly whether a magnet has a net moment or is an antiferromagnet in 29 of 41, and gave moments to 30 of 43 that have no magnetic order."}, "notes": ["The moments are spins alone, and a site's is that within a sphere whose radius is about 0.4 of its atom's shortest bond.", "The values with spin–orbit coupling rest on a further run, with no atom moved and the spins started along c. All the others leave it out. A small change in an actinide's spin doesn't show that the coupling matters little.", "A partly filled 5f shell has several states in r²SCAN, and a calculation can end in one that is up to 0.1 eV per atom above the lowest, with another gap and another ranking of the magnetic orders.", "The moments on neptunium are the spins alone, without the orbital moment, which opposes the spin and is usually as large or larger. The real moments on neptunium, and their order, may be quite different, or they may vanish.", "r²SCAN puts the filled 5f levels of neptunium too high and the empty ones too low, so the real gap may be much wider than r²SCAN's.", "With spin–orbit coupling a gap in r²SCAN+rVV10 is usually too narrow, so it needn't be nearer the real one than the gap without."], "caution": "Some of these results are doubtful; see the notes after them.", "structure": {"cell": {"a": 7.342, "b": 12.718, "c": 7.663, "beta": 108.67}, "sites": [["K", "2a", 0, 0, 0], ["K", "4g", 0, 0.3348, 0], ["Ac", "2d", 0, 0.5, 0.5], ["Np", "4h", 0, 0.1669, 0.5], ["S", "4i", 0.2238, 0, 0.7114], ["S", "8j", 0.2439, 0.3266, 0.711]], "relaxed_in": "r²SCAN+rVV10", "starting_structure": "a calculated one from the Alexandria database"}, "values": {"magnetic_order": "ferromagnetic", "kind_of_order_is_decided_in_this_method": false, "net_moment_μB_per_formula_unit": 8.0, "magnetisation_T": 0.28, "site_moments_μB": {"Np": 3.66}, "with_spin_orbit": {"sizes_of_spin_moments_μB": {"Np": 3.52}, "net_spin_moment_μB_per_formula_unit": 7.75}, "without_it_on_the_same_k_points": {"sizes_of_spin_moments_μB": {"Np": 3.66}, "net_spin_moment_μB_per_formula_unit": 8.0}, "list_of_orders": null}, "ground_state": {"method": "r²SCAN+rVV10", "program": "dft", "energy_above_hull_meV_per_atom": 6}, "notes_on_the_results": {"notes": ["The magnetic order is undecided, since the lowest states are too close to rank with confidence. One of them has opposed spins and no net moment, and the values are for another.", "This is the lowest state found from 11 collinear starts. With the full k-points, and relaxed only where that promised a gain, the best other state lies 0.1 meV per Np higher. The gap depends on the order: in r²SCAN+rVV10 and on the same k-points, another state, with opposed spins and no net moment, has a gap that is 0.13 eV wider.", "The runs that ranked the magnetic orders may have filled the f orbitals differently, so the energies of the first, rougher runs aren't listed.", "A run with spin–orbit coupling can settle in several states, so it was started both afresh and from the saved density of a run without the coupling. The start from the density gives the values with the coupling, since it ended 181 meV per Np atom below the fresh start, which had a gap of 0.23 eV. These starts can't rule out a still lower state. Each run that read the density was on the DFT code, and its time includes a repeat of the run that saved it."]}}